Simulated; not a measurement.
{"material": "amorphous SiO₂/largely crystalline HfO₂ with an oxide layer of 50% Nb and 50% Ta", "family": "dipole layers between amorphous silica and largely crystalline hafnia", "design": {"dopant": "Nb", "codopant": "Ta", "share": 50}, "added_cations_1e14_per_cm2": {"Nb": 3.63, "Ta": 3.63}, "method": "Learned potentials made this structure. NEP89 quenched the two films, and PET-MAD relaxed them, and then, with every mass set to 25 u, melted the middle of the stack at 5000 K, held it at 3200 K for 4.5 ps, cooled it to 1400 K in 9 ps and then to 100 K, and relaxed it. r²SCAN at 500 eV (PAW, Γ point, dipole correction) then relaxed it for up to 12 steps, towards 0.12 eV/Å. Atoms tagged 0 stayed where the potentials put them, and those tagged 2 moved as one body. The undoped stacks' and crystalline oxides' values were calculated beforehand in the DFT code, with the same PAW files. A threshold shift is the vacuum step of a blank, which is the same stack with a layer of HfO₂, less this stack's.", "check_against_measurements": "This method missed its check: for six elements, differences between mean shifts were 0.32 V off, where 0.25 was allowed and predicting no change gives 0.44. That supports a large change's direction, and not its size. The other quantities are unchecked. No measured shift was compared for Nb.", "limits": "There is no silicon channel, gate metal or fixed charge, and the layer was put at the interface by hand. The potentials have no explicit long-range electrostatics. PET-MAD's energies favour large dipoles more than r²SCAN's do, so it probably exaggerates differences between layers. The slab's free faces can set its gap. The melt's height is fixed by an assumed volume for each oxide, which the added thickness mostly repeats.", "note": "This is one small glass. Its step scatters from glass to glass by 0.6 to 1.2 V, depending on the layer, so only the mean of many is a prediction. A state's shares are as the DFT code divides it among the atoms, and another division would give other shares.", "zero_of_the_shifts": "The blank only adds HfO₂ to HfO₂, which should shift nothing, yet its vacuum step lies 0.26 ± 0.05 V from that of the stack with no layer, for an unknown cause. So the zero of these shifts is unsure by about that much, and those from the blank were mostly more negative than the measured ones. This layer's mean shift is negative from the blank and positive from the stack with no layer, so the calculation doesn't show which way it moves a threshold.", "threshold_shift_of_all_cells_V": {"mean": -0.201, "standard_error": 0.067, "cells": 128, "mean_from_the_stack_with_no_layer": 0.063}, "r2SCAN": {"vacuum_step_hafnia_less_silica_eV": -1.421, "slab_gap_eV": 3.358, "highest_filled_state_shares": {"O": 0.95, "Si": 0.0, "Hf": 0.03, "Nb": 0.01, "Ta": 0.01}, "lowest_empty_state_shares": {"O": 0.32, "Si": 0.0, "Hf": 0.06, "Nb": 0.59, "Ta": 0.02}, "threshold_shift_V": -0.256, "largest_force_left_eV_per_angstrom": 0.667, "dopants": {"Nb": {"effective_coordination_number": 5.18, "oxygen_bond_angstrom": 1.966, "share_of_its_oxygens_on_Si": 0.09, "share_of_its_oxygens_on_Hf": 0.68}, "Ta": {"effective_coordination_number": 4.88, "oxygen_bond_angstrom": 1.935, "share_of_its_oxygens_on_Si": 0.2, "share_of_its_oxygens_on_Hf": 0.45}}, "Si_O_Si_bridges": 45, "oxygens_on_one_Si": 6, "O_O_bonds": 0}, "structure_from_the_learned_potentials": {"cell_angstrom": [10.5, 10.5, 30.0], "elements": "O O O O Si O O Si Si Si O O Si O O O O Si Si O O O O O Si Si O Si O O O O O Si Si Si O Si Si Si Si O O O O O O Si O O O O O O O O O O Si Si Si O O Si O O Si O O O Si O O O Hf O O Hf O O O Hf O O Hf O Hf Hf O O O O Hf Hf Hf O O O Hf Hf O O O O O O O Hf Hf Hf Hf O O Hf Hf O O O O Hf O O Hf Hf O Hf O Hf O O O Hf O O O O O O Hf O O O O O O O Nb O Ta Ta O Ta Ta O O O Nb O O Nb O O O O O O O O O O Nb O", "tags": "0100101111100111011011101001101010000000011100100110101000010000011011102121121212222122211211122112222222111111122211111211211212121212222212111111111111111111111111111111", "positions_angstrom": [[6.782, 2.084, 7.62], [9.823, 8.245, 10.629], [2.41, 1.189, 8.418], [6.141, 0.869, 5.381], [1.357, 5.978, 12.148], [6.708, 7.78, 6.649], [4.823, 8.157, 11.589], [0.078, 0.762, 11.49], [9.976, 5.05, 9.887], [6.278, 8.763, 11.975], [2.567, 2.592, 12.233], [4.824, 8.987, 5.502], [7.979, 6.825, 7.067], [5.191, 2.34, 12.058], [4.788, 5.864, 10.302], [0.774, 5.555, 10.702], [10.348, 5.186, 8.302], [2.452, 0.41, 9.797], [8.505, 7.514, 10.017], [9.706, 1.882, 8.023], [1.241, 1.178, 10.515], [8.905, 8.782, 13.055], [8.673, 5.928, 10.312], [5.014, 4.557, 7.818], [6.403, 1.401, 11.527], [10.426, 5.354, 6.687], [1.465, 5.712, 6.235], [9.054, 3.093, 11.943], [2.182, 9.353, 9.453], [2.702, 5.34, 8.513], [9.556, 3.577, 10.473], [10.083, 3.88, 6.131], [7.727, 2.208, 11.946], [9.359, 0.531, 8.857], [7.016, 2.098, 6.008], [4.957, 0.007, 6.109], [5.346, 5.989, 5.559], [6.513, 0.741, 8.478], [1.21, 9.049, 8.141], [5.143, 7.518, 6.169], [9.977, 2.309, 6.477], [7.23, 8.146, 10.786], [0.522, 9.93, 12.261], [8.964, 4.245, 13.03], [9.336, 6.486, 6.192], [7.905, 10.429, 8.496], [3.73, 0.852, 10.641], [2.366, 6.455, 7.386], [0.948, 1.643, 6.142], [6.409, 10.378, 12.051], [6.224, 1.301, 9.932], [7.331, 5.355, 7.256], [0.575, 7.269, 12.738], [8.602, 1.874, 5.668], [3.84, 3.502, 10.002], [1.222, 7.476, 7.931], [6.362, 3.542, 5.608], [3.753, 7.246, 7.032], [2.174, 0.802, 6.822], [4.474, 6.569, 11.799], [5.979, 4.816, 6.537], [10.334, 9.829, 8.416], [5.356, 10.391, 7.706], [4.13, 4.898, 9.134], [1.809, 9.721, 6.794], [2.894, 6.365, 11.993], [3.813, 2.405, 11.203], [3.577, 0.885, 6.001], [9.309, 0.662, 10.481], [5.206, 6.15, 13.227], [10.201, 8.51, 12.2], [8.545, 7.534, 8.387], [7.589, 5.638, 22.793], [4.053, 9.574, 18.718], [2.337, 6.757, 23.089], [0.49, 10.136, 18.114], [7.63, 7.017, 18.934], [9.339, 1.505, 23.091], [2.184, 9.455, 20.378], [7.587, 8.164, 22.601], [5.474, 4.322, 19.768], [4.087, 4.173, 24.189], [4.079, 2.917, 22.606], [5.837, 8.13, 24.552], [2.337, 1.508, 23.091], [5.161, 2.751, 16.698], [5.839, 6.756, 23.084], [4.086, 9.422, 24.187], [2.34, 5.323, 24.619], [3.094, 3.388, 14.675], [4.515, 6.91, 18.824], [0.584, 8.163, 22.603], [7.54, 8.408, 20.496], [7.046, 1.816, 16.615], [4.0, 3.166, 20.539], [5.84, 5.321, 24.613], [0.585, 2.914, 22.608], [4.046, 1.7, 19.179], [5.749, 0.417, 19.287], [5.838, 1.506, 23.089], [9.338, 2.878, 24.561], [2.335, 8.13, 24.559], [5.837, 0.07, 24.616], [2.338, 0.072, 24.617], [4.087, 0.391, 22.797], [7.587, 2.914, 22.605], [5.916, 7.0, 20.948], [7.555, 3.138, 20.397], [9.317, 0.548, 19.123], [0.685, 3.282, 20.532], [2.291, 0.568, 19.231], [1.189, 4.726, 13.158], [9.148, 1.788, 20.78], [0.587, 9.419, 24.188], [7.588, 9.418, 24.186], [9.338, 0.068, 24.618], [0.118, 6.999, 18.894], [9.33, 4.392, 20.824], [0.643, 1.887, 19.063], [4.151, 9.638, 16.574], [9.247, 6.975, 20.971], [7.588, 0.389, 22.799], [8.024, 9.337, 14.75], [4.073, 8.129, 20.39], [9.337, 8.127, 24.555], [0.65, 8.137, 20.476], [1.954, 3.166, 17.013], [7.589, 4.172, 24.186], [7.473, 0.658, 15.112], [9.337, 5.321, 24.615], [2.383, 4.249, 20.41], [0.588, 4.17, 24.192], [2.275, 1.737, 20.998], [5.836, 2.881, 24.557], [7.74, 4.564, 18.88], [0.588, 0.387, 22.798], [0.59, 5.636, 22.799], [2.336, 2.881, 24.563], [9.34, 6.755, 23.086], [4.079, 8.166, 22.603], [5.811, 0.228, 17.249], [4.087, 5.64, 22.798], [5.919, 1.879, 20.954], [2.374, 7.042, 20.987], [5.937, 5.754, 16.776], [0.122, 4.352, 18.79], [0.111, 3.308, 17.137], [7.469, 3.407, 15.433], [8.739, 4.584, 14.937], [1.515, 2.951, 13.783], [9.872, 9.554, 15.573], [6.034, 5.853, 18.615], [3.533, 2.176, 16.084], [4.164, 0.637, 15.209], [6.488, 8.388, 13.554], [0.016, 3.441, 15.087], [9.286, 5.749, 19.361], [2.172, 9.027, 15.978], [7.789, 6.123, 14.646], [0.928, 10.292, 16.183], [7.612, 9.894, 19.078], [9.624, 9.519, 20.458], [7.349, 1.859, 18.776], [7.031, 8.184, 15.973], [4.503, 7.895, 15.613], [5.721, 9.478, 20.699], [9.341, 1.827, 17.176], [9.518, 4.928, 16.703], [10.284, 2.043, 12.5], [2.697, 0.706, 17.202], [5.955, 6.931, 14.976], [1.41, 1.268, 14.919]]}, "structure_after_r2SCAN": {"cell_angstrom": [10.5, 10.5, 30.0], "elements": "O O O O Si O O Si Si Si O O Si O O O O Si Si O O O O O Si Si O Si O O O O O Si Si Si O Si Si Si Si O O O O O O Si O O O O O O O O O O Si Si Si O O Si O O Si O O O Si O O O Hf O O Hf O O O Hf O O Hf O Hf Hf O O O O Hf Hf Hf O O O Hf Hf O O O O O O O Hf Hf Hf Hf O O Hf Hf O O O O Hf O O Hf Hf O Hf O Hf O O O Hf O O O O O O Hf O O O O O O O Nb O Ta Ta O Ta Ta O O O Nb O O Nb O O O O O O O O O O Nb O", "tags": "0100101111100111011011101001101010000000011100100110101000010000011011102121121212222122211211122112222222111111122211111211211212121212222212111111111111111111111111111111", "positions_angstrom": [[6.782, 2.084, 7.62], [9.8, 8.281, 10.614], [2.41, 1.189, 8.418], [6.141, 0.869, 5.381], [1.363, 6.042, 12.088], [6.708, 7.78, 6.649], [4.797, 8.201, 11.502], [0.023, 0.79, 11.492], [9.947, 5.073, 9.869], [6.259, 8.787, 11.908], [2.509, 2.629, 12.067], [4.824, 8.987, 5.502], [7.979, 6.825, 7.067], [5.17, 2.335, 12.048], [4.812, 5.9, 10.224], [0.738, 5.587, 10.676], [10.348, 5.186, 8.302], [2.449, 0.389, 9.788], [8.491, 7.534, 10.004], [9.706, 1.882, 8.023], [1.212, 1.095, 10.511], [8.818, 8.685, 13.031], [8.65, 5.953, 10.313], [5.014, 4.557, 7.818], [6.41, 1.424, 11.524], [10.426, 5.354, 6.687], [1.465, 5.712, 6.235], [9.024, 3.178, 11.915], [2.197, 9.334, 9.441], [2.702, 5.34, 8.513], [9.506, 3.6, 10.424], [10.083, 3.88, 6.131], [7.703, 2.281, 11.961], [9.359, 0.531, 8.857], [7.016, 2.098, 6.008], [4.957, 0.007, 6.109], [5.346, 5.989, 5.559], [6.513, 0.741, 8.478], [1.21, 9.049, 8.141], [5.143, 7.518, 6.169], [9.977, 2.309, 6.477], [7.198, 8.174, 10.718], [0.391, 9.976, 12.332], [8.975, 4.408, 12.936], [9.336, 6.486, 6.192], [7.905, 10.429, 8.496], [3.73, 0.841, 10.617], [2.366, 6.455, 7.386], [0.948, 1.643, 6.142], [6.422, 10.394, 12.026], [6.23, 1.327, 9.927], [7.331, 5.355, 7.256], [0.569, 7.311, 12.709], [8.602, 1.874, 5.668], [3.879, 3.503, 9.974], [1.222, 7.476, 7.931], [6.362, 3.542, 5.608], [3.753, 7.246, 7.032], [2.174, 0.802, 6.822], [4.46, 6.614, 11.675], [5.979, 4.816, 6.537], [10.334, 9.829, 8.416], [5.356, 10.391, 7.706], [4.13, 4.898, 9.134], [1.809, 9.721, 6.794], [2.881, 6.458, 11.859], [3.824, 2.397, 11.151], [3.577, 0.885, 6.001], [9.267, 0.693, 10.477], [5.207, 6.054, 13.038], [10.141, 8.522, 12.192], [8.545, 7.534, 8.387], [7.605, 5.517, 22.3], [4.138, 9.483, 18.243], [2.353, 6.636, 22.597], [0.579, 10.088, 17.802], [7.66, 7.002, 18.415], [9.355, 1.384, 22.598], [2.244, 9.353, 19.9], [7.602, 8.043, 22.108], [5.566, 4.238, 19.491], [4.103, 4.052, 23.697], [4.095, 2.796, 22.114], [5.853, 8.008, 24.06], [2.352, 1.387, 22.598], [5.319, 2.829, 16.275], [5.855, 6.634, 22.592], [4.102, 9.301, 23.695], [2.356, 5.202, 24.127], [3.183, 3.243, 14.47], [4.389, 6.771, 18.418], [0.6, 8.042, 22.111], [7.638, 8.341, 19.984], [7.163, 1.849, 16.238], [4.039, 3.044, 20.074], [5.856, 5.2, 24.12], [0.601, 2.793, 22.116], [4.067, 1.677, 18.607], [5.787, 0.344, 18.846], [5.854, 1.385, 22.597], [9.354, 2.757, 24.068], [2.351, 8.009, 24.066], [5.853, -0.051, 24.123], [2.354, -0.049, 24.124], [4.103, 0.27, 22.305], [7.603, 2.792, 22.113], [5.991, 6.83, 20.371], [7.569, 3.099, 19.952], [9.343, 0.5, 18.703], [0.76, 3.236, 20.112], [2.328, 0.474, 18.755], [1.274, 4.792, 13.098], [9.182, 1.679, 20.354], [0.603, 9.298, 23.695], [7.604, 9.297, 23.694], [9.354, -0.053, 24.125], [0.084, 7.026, 18.346], [9.377, 4.268, 20.27], [0.681, 1.892, 18.61], [4.339, 9.473, 16.093], [9.295, 6.841, 20.457], [7.604, 0.268, 22.306], [7.935, 9.124, 14.757], [4.052, 8.061, 19.892], [9.352, 8.006, 24.063], [0.663, 8.056, 19.973], [2.084, 3.054, 16.722], [7.605, 4.051, 23.693], [7.633, 0.533, 14.871], [9.352, 5.2, 24.122], [2.469, 4.173, 20.073], [0.604, 4.049, 23.7], [2.329, 1.629, 20.51], [5.852, 2.76, 24.065], [7.714, 4.547, 18.473], [0.604, 0.266, 22.305], [0.605, 5.515, 22.306], [2.352, 2.76, 24.07], [9.355, 6.634, 22.593], [4.095, 8.045, 22.111], [5.78, 0.374, 16.84], [4.102, 5.519, 22.306], [5.91, 1.753, 20.48], [2.351, 6.951, 20.498], [5.897, 5.747, 16.499], [0.428, 4.412, 18.43], [0.267, 3.255, 16.871], [7.58, 3.552, 15.17], [8.792, 4.835, 14.84], [1.533, 2.977, 13.645], [9.813, 9.323, 15.54], [6.031, 5.851, 18.403], [3.722, 2.048, 15.848], [4.234, 0.559, 14.807], [6.421, 8.314, 13.456], [0.067, 3.636, 14.94], [9.372, 5.64, 18.763], [2.199, 9.005, 15.462], [7.902, 6.47, 14.776], [0.936, 10.184, 15.814], [7.65, 9.854, 18.578], [9.602, 9.417, 20.019], [7.401, 1.827, 18.365], [6.269, 8.512, 15.892], [4.138, 7.555, 15.209], [5.781, 9.334, 20.215], [9.403, 1.834, 16.825], [9.533, 4.985, 16.652], [10.265, 2.134, 12.439], [2.747, 0.533, 16.767], [5.732, 6.819, 14.813], [1.234, 1.258, 14.65]]}, "run_times": ["melt and quench of 2 cells with the learned potential PET-MAD, 64 runs (172 atoms): 2,566 to 5,999 s each on 4 vCPUs (AMD EPYC, Intel Xeon).", "r²SCAN relaxation, 128 runs (172 atoms): 135 to 1,030 s each on 16 vCPUs (AMD EPYC, Intel Xeon).", "HSE06 single point, 4 runs (172 atoms): 442 to 1,088 s each on 16 vCPUs (AMD EPYC, Intel Xeon)."]}